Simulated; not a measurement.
{"formula": "Fe3Pd4Au", "space_group": "Pmma", "property": "orbital make-up of the electronic states", "method": {"name": "r²SCAN, with Löwdin's projections of the states", "program": "our DFT code", "known_error": "In our tests on 61 crystals, our DFT code and VASP agreed within 0.05 eV on a centre and 1 point on a share nine times in ten, but another choice of orbitals often changes a share by 10 to 60% of itself, and typically moves a centre by 0.1 eV, or by 0.3 for an early metal's d and 0.7 for a metal's p."}, "notes": ["Our DFT code projects the states on free atoms' orbitals, made orthogonal by Löwdin's method, and our own script averages over energy, so counts and shares are approximate.", "A shell's centre is the mean energy of the middle 80% of its filled states, over all its element's atoms, and its marks are the means around their 10% and 90% points. Its count includes its share of the bonds, so a formally empty shell has one too.", "Energies are from the Fermi level, and states are counted down to −12 eV. A shell may have gaps between its marks, so its centre is a mean and needn't be a level. Weight in a distant band can pull a mark far out, and the centre too.", "Densities of states are of both spins, and are converged to about 5%, except beside narrow peaks and in dips. Those at the Fermi level are averaged over about 0.1 eV, so beside a steep edge they take in its tail.", "The rest of the states lies in shells that aren't named, such as most elements' outer s, or in no orbital, as between the atoms. Most metals' empty p shells aren't projected on, so their neighbours' counts and shares take in part of that weight.", "These states are calculated without spin–orbit coupling, which would split Au 5d.", "The remaining notes are on the crystal's structure and ground state.", "r²SCAN puts the magnetic metals Cr, Fe and Co too low in energy beside many of their compounds, so one that has been made can seem unstable, most of all where that element is among its competing phases.", "r²SCAN can give a metal moments that are too large, or that the real one lacks, and can choose the wrong order."], "values": {"filled_shells": {"Fe 3d": {"electrons_per_atom": 6.5, "centre_eV": -3.49, "lower_mark_eV": -5.4, "upper_mark_eV": -0.8}, "Pd 4d": {"electrons_per_atom": 9.4, "centre_eV": -3.23, "lower_mark_eV": -5.5, "upper_mark_eV": -1.4}, "Au 5d": {"electrons_per_atom": 9.7, "centre_eV": -4.91, "lower_mark_eV": -6.2, "upper_mark_eV": -2.1}}, "states_at_the_fermi_level_per_eV_per_atom": 0.53, "mean_states_per_eV_per_atom_in_ranges_from_the_fermi_level": {"−1.5 to 0 eV": 0.76, "−0.3 to 0 eV": 0.54, "0 to 0.3 eV": 0.61, "0 to 1.5 eV": 0.9}, "shares_at_the_fermi_level_percent": {"Fe 3d": 52, "Pd 4d": 19, "Au 5d": 3, "the rest": 25}, "states_at_the_fermi_level_per_eV_per_atom_of_its_element": {"Fe 3d": 0.74, "Pd 4d": 0.2, "Au 5d": 0.12}}, "structure": {"cell": {"a": 8.913, "b": 5.554, "c": 4.657}, "sites": [["Fe", "2a", 0, 0, 0], ["Fe", "2e", 0.25, 0, 0.3429], ["Fe", "2f", 0.25, 0.5, 0.3497], ["Pd", "4h", 0, 0.2424, 0.5], ["Pd", "4k", 0.25, 0.2444, 0.8499], ["Au", "2b", 0, 0.5, 0]], "relaxed_in": "r²SCAN", "starting_structure": "a calculated one from the Alexandria database"}, "ground_state": {"method": "r²SCAN", "program": "our DFT code", "energy_above_hull_meV_per_atom": 48, "magnetic_order": "ferromagnetic"}, "notes_on_the_results": {"notes": ["Within 1.5 eV of the Fermi level the density of states, per eV and atom and averaged over about 0.1 eV, is highest (1.36) at the lower end of that range. Within 1.5 eV of the Fermi level it is lowest (0.50) at −0.10 eV."]}, "run_times": {"this_property": ["Our DFT code, r²SCAN single point with density of states (16 atoms, 224 k-points, 1,344-point k-mesh for the density of states, spin-polarised): 3.8 min on 16 vCPUs (Intel Xeon)."]}}